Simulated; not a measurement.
{"formula": "Y3Cu2", "space_group": "Cmmm", "property": "electric field gradients and quadrupole couplings", "method": {"name": "r²SCAN", "program": "dft", "known_error": "In our tests on 74 crystals, 83 quadrupole couplings of various elements lay typically 10% from the measured ones, and within 25% four times in five, though small ones can be far off."}, "notes": ["The gradients are for atoms at rest. Vzz is the tensor's principal value of largest size. A coupling is the size of eQVzz/h, for the isotope's tabulated quadrupole moment Q (Stone, IAEA, INDC(NDS)-0833, 2021). A site's number counts its element's sites in the structure's order."], "caution": "Some of these results are doubtful; see the notes after them.", "structure": {"cell": {"a": 4.478, "b": 14.12, "c": 3.825}, "sites": [["Y", "2a", 0, 0, 0], ["Y", "4j", 0, 0.3521, 0.5], ["Cu", "4i", 0, 0.2036, 0]], "relaxed_in": "r²SCAN", "starting_structure": "a calculated one from the Alexandria database"}, "values": {"sites": {"Y1": {"Vzz_1e21_V_per_m2": 1.78, "asymmetry": 0.61}, "Y2": {"Vzz_1e21_V_per_m2": 4.01, "asymmetry": 0.42}, "Cu": {"Vzz_1e21_V_per_m2": -6.6, "asymmetry": 0.22, "Vzz_axis": "along a", "isotope": "63Cu", "quadrupole_coupling_size_MHz": 35.1, "highest_NQR_line_MHz": 17.7}}}, "ground_state": {"method": "r²SCAN", "program": "dft", "energy_above_hull_meV_per_atom": 36, "magnetic_order": "none"}, "notes_on_the_results": {"notes": ["By Löwdin's projections, Cu's d orbitals hold 9.69 electrons, and dxy + dx²−y² − (dxz + dyz)/2 − dz² is 0.00, with z along the axis of Vzz. These counts move charge from anions to cations, so they compare only between sites with like neighbours, and to about 0.03 electron. A positive imbalance makes Vzz more positive, but uneven p orbitals, which aren't counted, often outweigh it.", "At Y1 and Y2, a coarser mesh of k-points may change the gradient by up to a quarter, or by 0.04 × 10²¹ V/m² where it is small.", "The remaining notes are on the crystal's structure and ground state.", "Learned potentials relaxed some other structures of this formula and put them higher, and DFT didn't calculate them, so one may still be lower."]}, "run_times": {"this_property": ["r²SCAN single point with electric field gradients (5 atoms, 3,234 k-points): 15 s on 16 vCPUs (AMD EPYC).", "r²SCAN single point with electric field gradients (5 atoms, 1,728 k-points): 29 s on 4 vCPUs (AMD EPYC).", "r²SCAN single point (5 atoms, 756 k-points): 21 s on 4 vCPUs (AMD EPYC).", "Together these used 7.3 vCPU-minutes."]}}